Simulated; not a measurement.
{"formula": "CaTi2O5", "space_group": "Pbam", "property": "shifts of the vibrations at Γ with pressure", "method": {"name": "harmonic modes at Γ, from force constants by perturbation theory in r²SCAN, in cells with 2% less and more volume, with the shape and atoms relaxed", "program": "The DFT code, with our own scripts for the modes and their slopes", "known_error": "In our tests on 14 insulators without moments, half of 62 measured slopes, all under 10 cm⁻¹ per GPa, were met within 0.4, and nine in ten within 1.1."}, "notes": ["A Grüneisen parameter is −d ln ν/d ln V, and a slope is that times the frequency over the bulk modulus, both at zero pressure and 0 K.", "In our tests, two codes' Grüneisen parameters differed by up to 0.15 for lines above 170 cm⁻¹, and mostly by up to 0.4 for those from 90 to 150, and none under 90 was compared. For a line near 90 cm⁻¹ that pressure softens fast, they were −5.9 and −4.4.", "Polar modes are taken at their transverse frequencies.", "The remaining notes are on the crystal's structure and ground state.", "In a wide-gap oxide of Ti, V, Nb, Ta, Mo or W, the gap in r²SCAN is typically 0 to 15% below the measured edge of absorption, by our tests."], "values": {"highest_mode_slope_cm-1_per_GPa": 5.9, "highest_mode_gruneisen_parameter": 0.96, "least_gruneisen_parameter_of_modes_from_50_cm-1": -0.2, "modes": [{"frequency_cm-1": 96, "symmetry": "B2u", "allowed_in": "infrared", "gruneisen_parameter": -0.2, "slope_cm-1_per_GPa": -0.2, "kinetic_energy_and_motion": "O 42%, Ti 30%, Ca 27%"}, {"frequency_cm-1": 102, "symmetry": "B3g", "allowed_in": "Raman", "gruneisen_parameter": 1.3, "slope_cm-1_per_GPa": 0.9, "kinetic_energy_and_motion": "Ti 59%, O 40%"}, {"frequency_cm-1": 114, "symmetry": "B3u", "allowed_in": "infrared", "gruneisen_parameter": 2.5, "slope_cm-1_per_GPa": 2.1, "kinetic_energy_and_motion": "Ti 56%, O 24%, Ca 20%"}, {"frequency_cm-1": 117, "symmetry": "B2g", "allowed_in": "Raman", "gruneisen_parameter": 1.2, "slope_cm-1_per_GPa": 1.1, "kinetic_energy_and_motion": "Ti 40%, O 32%, Ca 27%"}, {"frequency_cm-1": 120, "symmetry": "Au", "allowed_in": "neither Raman nor infrared", "gruneisen_parameter": 1.8, "slope_cm-1_per_GPa": 1.5, "kinetic_energy_and_motion": "Ti 75%, O 24%"}, {"frequency_cm-1": 132, "symmetry": "B3g", "allowed_in": "Raman", "gruneisen_parameter": 4.1, "slope_cm-1_per_GPa": 3.9, "kinetic_energy_and_motion": "Ca 45%, O 37%, Ti 18%"}, {"frequency_cm-1": 134, "symmetry": "B2g", "allowed_in": "Raman", "gruneisen_parameter": 2.5, "slope_cm-1_per_GPa": 2.4, "kinetic_energy_and_motion": "Ti 83%"}, {"frequency_cm-1": 154, "symmetry": "B1u", "allowed_in": "infrared", "gruneisen_parameter": 1.6, "slope_cm-1_per_GPa": 1.8, "kinetic_energy_and_motion": "Ti 64%, Ca 26%"}, {"frequency_cm-1": 156, "symmetry": "Au", "allowed_in": "neither Raman nor infrared", "gruneisen_parameter": 2.8, "slope_cm-1_per_GPa": 3.2, "kinetic_energy_and_motion": "Ca 60%, Ti 24%, O 15%"}, {"frequency_cm-1": 160, "symmetry": "B3g", "allowed_in": "Raman", "gruneisen_parameter": 1.8, "slope_cm-1_per_GPa": 2.0, "kinetic_energy_and_motion": "Ti 86%"}, {"frequency_cm-1": 162, "symmetry": "B3u", "allowed_in": "infrared", "gruneisen_parameter": 1.4, "slope_cm-1_per_GPa": 1.7, "kinetic_energy_and_motion": "Ti 44%, Ca 43%"}, {"frequency_cm-1": 164, "symmetry": "B2g", "allowed_in": "Raman", "gruneisen_parameter": 1.9, "slope_cm-1_per_GPa": 2.3, "kinetic_energy_and_motion": "Ti 62%, Ca 31%"}, {"frequency_cm-1": 166, "symmetry": "Ag", "allowed_in": "Raman", "gruneisen_parameter": 2.8, "slope_cm-1_per_GPa": 3.4, "kinetic_energy_and_motion": "Ca 97%"}, {"frequency_cm-1": 171, "symmetry": "B2u", "allowed_in": "infrared", "gruneisen_parameter": 3.26, "slope_cm-1_per_GPa": 4.1, "kinetic_energy_and_motion": "Ca 55%, O 30%, Ti 16%"}, {"frequency_cm-1": 175, "symmetry": "B1g", "allowed_in": "Raman", "gruneisen_parameter": 0.84, "slope_cm-1_per_GPa": 1.1, "kinetic_energy_and_motion": "O 87%"}, {"frequency_cm-1": 184, "symmetry": "Ag", "allowed_in": "Raman", "gruneisen_parameter": 1.75, "slope_cm-1_per_GPa": 2.3, "kinetic_energy_and_motion": "O 57%, Ca 33%"}, {"frequency_cm-1": 184, "symmetry": "B2u", "allowed_in": "infrared", "gruneisen_parameter": 0.99, "slope_cm-1_per_GPa": 1.3, "kinetic_energy_and_motion": "Ti 56%, O 30%"}, {"frequency_cm-1": 188, "symmetry": "B3u", "allowed_in": "infrared", "gruneisen_parameter": 2.26, "slope_cm-1_per_GPa": 3.1, "kinetic_energy_and_motion": "Ca 59%, O 27%"}, {"frequency_cm-1": 193, "symmetry": "B2g", "allowed_in": "Raman", "gruneisen_parameter": 2.17, "slope_cm-1_per_GPa": 3.0, "kinetic_energy_and_motion": "O 68%, Ti 27%"}, {"frequency_cm-1": 203, "symmetry": "B1g", "allowed_in": "Raman", "gruneisen_parameter": 2.4, "slope_cm-1_per_GPa": 3.5, "kinetic_energy_and_motion": "Ca 83%"}, {"frequency_cm-1": 210, "symmetry": "B3g", "allowed_in": "Raman", "gruneisen_parameter": 2.29, "slope_cm-1_per_GPa": 3.5, "kinetic_energy_and_motion": "Ca 50%, Ti 33%, O 18%"}, {"frequency_cm-1": 211, "symmetry": "Au", "allowed_in": "neither Raman nor infrared", "gruneisen_parameter": 1.94, "slope_cm-1_per_GPa": 3.0, "kinetic_energy_and_motion": "O 45%, Ti 29%, Ca 26%"}, {"frequency_cm-1": 212, "symmetry": "B3u", "allowed_in": "infrared", "gruneisen_parameter": 1.57, "slope_cm-1_per_GPa": 2.4, "kinetic_energy_and_motion": "O 59%, Ca 39%"}, {"frequency_cm-1": 220, "symmetry": "B1u", "allowed_in": "infrared", "gruneisen_parameter": 3.07, "slope_cm-1_per_GPa": 4.9, "kinetic_energy_and_motion": "O 42%, Ca 40%, Ti 18%"}, {"frequency_cm-1": 222, "symmetry": "B2u", "allowed_in": "infrared", "gruneisen_parameter": 0.87, "slope_cm-1_per_GPa": 1.4, "kinetic_energy_and_motion": "Ca 55%, O 31%"}, {"frequency_cm-1": 230, "symmetry": "B3g", "allowed_in": "Raman", "gruneisen_parameter": 1.1, "slope_cm-1_per_GPa": 1.8, "kinetic_energy_and_motion": "O 68%, Ti 32%"}, {"frequency_cm-1": 237, "symmetry": "B1g", "allowed_in": "Raman", "gruneisen_parameter": 1.92, "slope_cm-1_per_GPa": 3.3, "kinetic_energy_and_motion": "Ca 82%"}, {"frequency_cm-1": 240, "symmetry": "B2g", "allowed_in": "Raman", "gruneisen_parameter": 2.13, "slope_cm-1_per_GPa": 3.7, "kinetic_energy_and_motion": "O 66%, Ca 23%"}, {"frequency_cm-1": 241, "symmetry": "B2u", "allowed_in": "infrared", "gruneisen_parameter": 1.62, "slope_cm-1_per_GPa": 2.9, "kinetic_energy_and_motion": "O 47%, Ti 41%"}, {"frequency_cm-1": 243, "symmetry": "Ag", "allowed_in": "Raman", "gruneisen_parameter": 1.18, "slope_cm-1_per_GPa": 2.1, "kinetic_energy_and_motion": "Ca 56%, O 43%"}, {"frequency_cm-1": 256, "symmetry": "B3g", "allowed_in": "Raman", "gruneisen_parameter": 1.72, "slope_cm-1_per_GPa": 3.2, "kinetic_energy_and_motion": "O 91%"}, {"frequency_cm-1": 260, "symmetry": "B3u", "allowed_in": "infrared", "gruneisen_parameter": 0.82, "slope_cm-1_per_GPa": 1.6, "kinetic_energy_and_motion": "O 59%, Ti 41%"}, {"frequency_cm-1": 281, "symmetry": "B1u", "allowed_in": "infrared", "gruneisen_parameter": 1.28, "slope_cm-1_per_GPa": 2.6, "kinetic_energy_and_motion": "O 83%"}, {"frequency_cm-1": 282, "symmetry": "B2g", "allowed_in": "Raman", "gruneisen_parameter": 1.1, "slope_cm-1_per_GPa": 2.3, "kinetic_energy_and_motion": "O 84%"}, {"frequency_cm-1": 284, "symmetry": "Au", "allowed_in": "neither Raman nor infrared", "gruneisen_parameter": 2.74, "slope_cm-1_per_GPa": 5.7, "kinetic_energy_and_motion": "O 89%; stretches Ti–O"}, {"frequency_cm-1": 284, "symmetry": "Ag", "allowed_in": "Raman", "gruneisen_parameter": 0.24, "slope_cm-1_per_GPa": 0.5, "kinetic_energy_and_motion": "Ti 63%, O 36%"}, {"frequency_cm-1": 287, "symmetry": "B1g", "allowed_in": "Raman", "gruneisen_parameter": -0.15, "slope_cm-1_per_GPa": -0.3, "kinetic_energy_and_motion": "Ti 52%, O 42%"}, {"frequency_cm-1": 292, "symmetry": "B2u", "allowed_in": "infrared", "gruneisen_parameter": 1.63, "slope_cm-1_per_GPa": 3.5, "kinetic_energy_and_motion": "O 64%, Ti 31%"}, {"frequency_cm-1": 293, "symmetry": "Au", "allowed_in": "neither Raman nor infrared", "gruneisen_parameter": 1.12, "slope_cm-1_per_GPa": 2.4, "kinetic_energy_and_motion": "O 80%"}, {"frequency_cm-1": 314, "symmetry": "B3u", "allowed_in": "infrared", "gruneisen_parameter": 1.32, "slope_cm-1_per_GPa": 3.0, "kinetic_energy_and_motion": "O 50%, Ti 35%"}, {"frequency_cm-1": 323, "symmetry": "Ag", "allowed_in": "Raman", "gruneisen_parameter": 0.29, "slope_cm-1_per_GPa": 0.7, "kinetic_energy_and_motion": "O 74%, Ti 20%"}, {"frequency_cm-1": 324, "symmetry": "B1g", "allowed_in": "Raman", "gruneisen_parameter": 0.72, "slope_cm-1_per_GPa": 1.7, "kinetic_energy_and_motion": "O 67%, Ti 23%"}, {"frequency_cm-1": 330, "symmetry": "B3u", "allowed_in": "infrared", "gruneisen_parameter": 1.83, "slope_cm-1_per_GPa": 4.4, "kinetic_energy_and_motion": "O 89%; stretches Ti–O"}, {"frequency_cm-1": 332, "symmetry": "B1u", "allowed_in": "infrared", "gruneisen_parameter": 2.07, "slope_cm-1_per_GPa": 5.0, "kinetic_energy_and_motion": "O 83%, Ti 15%; stretches Ti–O"}, {"frequency_cm-1": 340, "symmetry": "B2u", "allowed_in": "infrared", "gruneisen_parameter": 1.05, "slope_cm-1_per_GPa": 2.6, "kinetic_energy_and_motion": "O 88%"}, {"frequency_cm-1": 369, "symmetry": "B2u", "allowed_in": "infrared", "gruneisen_parameter": 0.67, "slope_cm-1_per_GPa": 1.8, "kinetic_energy_and_motion": "O 52%, Ti 42%"}, {"frequency_cm-1": 374, "symmetry": "Ag", "allowed_in": "Raman", "gruneisen_parameter": 0.58, "slope_cm-1_per_GPa": 1.6, "kinetic_energy_and_motion": "O 54%, Ti 40%"}, {"frequency_cm-1": 378, "symmetry": "B3u", "allowed_in": "infrared", "gruneisen_parameter": 0.53, "slope_cm-1_per_GPa": 1.4, "kinetic_energy_and_motion": "O 70%, Ti 30%"}, {"frequency_cm-1": 378, "symmetry": "B1u", "allowed_in": "infrared", "gruneisen_parameter": 1.85, "slope_cm-1_per_GPa": 5.1, "kinetic_energy_and_motion": "O 97%"}, {"frequency_cm-1": 387, "symmetry": "Au", "allowed_in": "neither Raman nor infrared", "gruneisen_parameter": 1.75, "slope_cm-1_per_GPa": 4.9, "kinetic_energy_and_motion": "O 96%; stretches Ti–O"}, {"frequency_cm-1": 390, "symmetry": "B1g", "allowed_in": "Raman", "gruneisen_parameter": 0.75, "slope_cm-1_per_GPa": 2.1, "kinetic_energy_and_motion": "O 57%, Ti 43%"}, {"frequency_cm-1": 400, "symmetry": "B3u", "allowed_in": "infrared", "gruneisen_parameter": 0.92, "slope_cm-1_per_GPa": 2.7, "kinetic_energy_and_motion": "O 84%, Ti 16%"}, {"frequency_cm-1": 404, "symmetry": "Ag", "allowed_in": "Raman", "gruneisen_parameter": 0.85, "slope_cm-1_per_GPa": 2.5, "kinetic_energy_and_motion": "O 93%"}, {"frequency_cm-1": 408, "symmetry": "B3g", "allowed_in": "Raman", "gruneisen_parameter": 1.41, "slope_cm-1_per_GPa": 4.2, "kinetic_energy_and_motion": "O 73%, Ti 27%; stretches Ti–O"}, {"frequency_cm-1": 417, "symmetry": "B1g", "allowed_in": "Raman", "gruneisen_parameter": 0.62, "slope_cm-1_per_GPa": 1.9, "kinetic_energy_and_motion": "O 87%"}, {"frequency_cm-1": 425, "symmetry": "B2g", "allowed_in": "Raman", "gruneisen_parameter": 1.73, "slope_cm-1_per_GPa": 5.4, "kinetic_energy_and_motion": "O 99%; stretches Ti–O"}, {"frequency_cm-1": 428, "symmetry": "B3u", "allowed_in": "infrared", "gruneisen_parameter": 0.24, "slope_cm-1_per_GPa": 0.8, "kinetic_energy_and_motion": "O 87%"}, {"frequency_cm-1": 431, "symmetry": "B2u", "allowed_in": "infrared", "gruneisen_parameter": 1.16, "slope_cm-1_per_GPa": 3.6, "kinetic_energy_and_motion": "O 96%"}, {"frequency_cm-1": 436, "symmetry": "B2u", "allowed_in": "infrared", "gruneisen_parameter": 0.59, "slope_cm-1_per_GPa": 1.9, "kinetic_energy_and_motion": "O 83%, Ti 16%"}, {"frequency_cm-1": 446, "symmetry": "B3g", "allowed_in": "Raman", "gruneisen_parameter": 1.26, "slope_cm-1_per_GPa": 4.1, "kinetic_energy_and_motion": "O 87%; stretches Ti–O"}, {"frequency_cm-1": 449, "symmetry": "B2g", "allowed_in": "Raman", "gruneisen_parameter": 1.06, "slope_cm-1_per_GPa": 3.5, "kinetic_energy_and_motion": "O 93%; stretches Ti–O"}, {"frequency_cm-1": 451, "symmetry": "Ag", "allowed_in": "Raman", "gruneisen_parameter": 1.23, "slope_cm-1_per_GPa": 4.0, "kinetic_energy_and_motion": "Ti 72%, O 28%"}, {"frequency_cm-1": 455, "symmetry": "B2g", "allowed_in": "Raman", "gruneisen_parameter": 1.39, "slope_cm-1_per_GPa": 4.6, "kinetic_energy_and_motion": "O 82%, Ti 16%; stretches Ti–O"}, {"frequency_cm-1": 457, "symmetry": "Ag", "allowed_in": "Raman", "gruneisen_parameter": 1.0, "slope_cm-1_per_GPa": 3.3, "kinetic_energy_and_motion": "O 70%, Ti 29%"}, {"frequency_cm-1": 465, "symmetry": "B3g", "allowed_in": "Raman", "gruneisen_parameter": 1.47, "slope_cm-1_per_GPa": 5.0, "kinetic_energy_and_motion": "O 99%; stretches Ti–O"}, {"frequency_cm-1": 472, "symmetry": "B1g", "allowed_in": "Raman", "gruneisen_parameter": 0.94, "slope_cm-1_per_GPa": 3.2, "kinetic_energy_and_motion": "O 81%, Ti 19%"}, {"frequency_cm-1": 475, "symmetry": "B2g", "allowed_in": "Raman", "gruneisen_parameter": 1.19, "slope_cm-1_per_GPa": 4.1, "kinetic_energy_and_motion": "O 60%, Ti 39%; stretches Ti–O"}, {"frequency_cm-1": 479, "symmetry": "B1u", "allowed_in": "infrared", "gruneisen_parameter": 1.48, "slope_cm-1_per_GPa": 5.2, "kinetic_energy_and_motion": "O 77%, Ti 23%; stretches Ti–O"}, {"frequency_cm-1": 491, "symmetry": "Au", "allowed_in": "neither Raman nor infrared", "gruneisen_parameter": 1.27, "slope_cm-1_per_GPa": 4.6, "kinetic_energy_and_motion": "O 97%; stretches Ti–O"}, {"frequency_cm-1": 498, "symmetry": "B3g", "allowed_in": "Raman", "gruneisen_parameter": 1.04, "slope_cm-1_per_GPa": 3.8, "kinetic_energy_and_motion": "O 77%, Ti 23%; stretches Ti–O"}, {"frequency_cm-1": 503, "symmetry": "B1g", "allowed_in": "Raman", "gruneisen_parameter": 0.75, "slope_cm-1_per_GPa": 2.8, "kinetic_energy_and_motion": "Ti 85%"}, {"frequency_cm-1": 516, "symmetry": "Au", "allowed_in": "neither Raman nor infrared", "gruneisen_parameter": 0.95, "slope_cm-1_per_GPa": 3.6, "kinetic_energy_and_motion": "O 55%, Ti 45%; stretches Ti–O"}, {"frequency_cm-1": 522, "symmetry": "B3g", "allowed_in": "Raman", "gruneisen_parameter": 1.02, "slope_cm-1_per_GPa": 3.9, "kinetic_energy_and_motion": "O 99%; stretches Ti–O"}, {"frequency_cm-1": 530, "symmetry": "B2g", "allowed_in": "Raman", "gruneisen_parameter": 0.97, "slope_cm-1_per_GPa": 3.8, "kinetic_energy_and_motion": "O 99%; stretches Ti–O"}, {"frequency_cm-1": 536, "symmetry": "B2u", "allowed_in": "infrared", "gruneisen_parameter": 0.84, "slope_cm-1_per_GPa": 3.3, "kinetic_energy_and_motion": "O 70%, Ti 29%; stretches Ti–O"}, {"frequency_cm-1": 541, "symmetry": "B1u", "allowed_in": "infrared", "gruneisen_parameter": 0.83, "slope_cm-1_per_GPa": 3.3, "kinetic_energy_and_motion": "O 77%, Ti 21%; stretches Ti–O"}, {"frequency_cm-1": 543, "symmetry": "B3u", "allowed_in": "infrared", "gruneisen_parameter": 1.06, "slope_cm-1_per_GPa": 4.2, "kinetic_energy_and_motion": "O 70%, Ti 30%; stretches Ti–O"}, {"frequency_cm-1": 584, "symmetry": "B2u", "allowed_in": "infrared", "gruneisen_parameter": 0.97, "slope_cm-1_per_GPa": 4.1, "kinetic_energy_and_motion": "O 75%, Ti 24%; stretches Ti–O"}, {"frequency_cm-1": 591, "symmetry": "B3u", "allowed_in": "infrared", "gruneisen_parameter": 0.84, "slope_cm-1_per_GPa": 3.6, "kinetic_energy_and_motion": "O 76%, Ti 23%; stretches Ti–O"}, {"frequency_cm-1": 598, "symmetry": "Ag", "allowed_in": "Raman", "gruneisen_parameter": 0.66, "slope_cm-1_per_GPa": 2.9, "kinetic_energy_and_motion": "O 87%; stretches Ti–O"}, {"frequency_cm-1": 615, "symmetry": "B1g", "allowed_in": "Raman", "gruneisen_parameter": 0.67, "slope_cm-1_per_GPa": 3.0, "kinetic_energy_and_motion": "O 87%; stretches Ti–O"}, {"frequency_cm-1": 637, "symmetry": "Ag", "allowed_in": "Raman", "gruneisen_parameter": 1.0, "slope_cm-1_per_GPa": 4.6, "kinetic_energy_and_motion": "O 90%; stretches Ti–O"}, {"frequency_cm-1": 647, "symmetry": "B1g", "allowed_in": "Raman", "gruneisen_parameter": 0.79, "slope_cm-1_per_GPa": 3.7, "kinetic_energy_and_motion": "O 86%; stretches Ti–O"}, {"frequency_cm-1": 655, "symmetry": "B3u", "allowed_in": "infrared", "gruneisen_parameter": 1.03, "slope_cm-1_per_GPa": 4.9, "kinetic_energy_and_motion": "O 68%, Ti 32%; stretches Ti–O"}, {"frequency_cm-1": 672, "symmetry": "B2u", "allowed_in": "infrared", "gruneisen_parameter": 0.92, "slope_cm-1_per_GPa": 4.5, "kinetic_energy_and_motion": "O 64%, Ti 36%; stretches Ti–O"}, {"frequency_cm-1": 682, "symmetry": "Ag", "allowed_in": "Raman", "gruneisen_parameter": 0.8, "slope_cm-1_per_GPa": 4.0, "kinetic_energy_and_motion": "O 75%, Ti 25%; stretches Ti–O"}, {"frequency_cm-1": 705, "symmetry": "Au", "allowed_in": "neither Raman nor infrared", "gruneisen_parameter": 0.76, "slope_cm-1_per_GPa": 3.9, "kinetic_energy_and_motion": "O 98%; stretches Ti–O"}, {"frequency_cm-1": 706, "symmetry": "B1u", "allowed_in": "infrared", "gruneisen_parameter": 0.72, "slope_cm-1_per_GPa": 3.7, "kinetic_energy_and_motion": "O 94%; stretches Ti–O"}, {"frequency_cm-1": 766, "symmetry": "B2u", "allowed_in": "infrared", "gruneisen_parameter": 0.85, "slope_cm-1_per_GPa": 4.8, "kinetic_energy_and_motion": "O 92%; stretches Ti–O"}, {"frequency_cm-1": 782, "symmetry": "B1g", "allowed_in": "Raman", "gruneisen_parameter": 0.78, "slope_cm-1_per_GPa": 4.4, "kinetic_energy_and_motion": "O 92%; stretches Ti–O"}, {"frequency_cm-1": 782, "symmetry": "B3u", "allowed_in": "infrared", "gruneisen_parameter": 0.88, "slope_cm-1_per_GPa": 5.0, "kinetic_energy_and_motion": "O 88%; stretches Ti–O"}, {"frequency_cm-1": 828, "symmetry": "Ag", "allowed_in": "Raman", "gruneisen_parameter": 0.95, "slope_cm-1_per_GPa": 5.7, "kinetic_energy_and_motion": "O 93%; stretches Ti–O"}, {"frequency_cm-1": 848, "symmetry": "B1g", "allowed_in": "Raman", "gruneisen_parameter": 0.96, "slope_cm-1_per_GPa": 5.9, "kinetic_energy_and_motion": "O 83%, Ti 17%; stretches Ti–O"}], "bulk_modulus_GPa": 137, "percent_change_of_axes_for_1_percent_of_volume": {"a": 0.58, "b": 0.2, "c": 0.23}}, "structure": {"cell": {"a": 7.559, "b": 8.531, "c": 5.854}, "sites": [["Ca", "4g", 0.1362, 0.3353, 0], ["Ti", "4e", 0, 0, 0.2407], ["Ti", "4h", 0.1152, 0.6424, 0.5], ["O", "4f", 0, 0.5, 0.2871], ["O", "4g", 0.1566, 0.0564, 0], ["O", "4h", 0.1585, 0.0742, 0.5], ["O", "8i", 0.1046, 0.7946, 0.2606]], "relaxed_in": "r²SCAN", "starting_structure": "a guess, made by putting other elements into another crystal's structure, and relaxing or resizing it with learned potentials"}, "ground_state": {"method": "r²SCAN", "program": "dft", "energy_above_hull_meV_per_atom": 0, "magnetic_order": "none"}, "notes_on_the_results": {"notes": ["A separate calculation of its harmonic spectrum, by frozen waves, found no imaginary mode at its own wavevectors."]}, "run_times": {"this_property": ["r²SCAN relaxation in a fixed cell, 6 runs (32 atoms, 120 k-points): from 20 s (1 step) to 49 s (5 steps) on 16 vCPUs (AMD EPYC), summing to 3.3 min.", "r²SCAN DFPT Γ-point phonons with their ground state, 3 runs (32 atoms, 24 k-points): 45 to 63 s each on 16 vCPUs (AMD EPYC), summing to 2.6 min.", "Together these used 95 vCPU-minutes."]}}